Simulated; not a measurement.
{"material": "amorphous SiO₂/largely crystalline HfO₂ with an oxide layer of 50% Dy and 50% Sn", "family": "dipole layers between amorphous silica and largely crystalline hafnia", "design": {"dopant": "Sn", "codopant": "Dy", "share": 50}, "added_cations_1e14_per_cm2": {"Dy": 3.63, "Sn": 3.63}, "method": "Learned potentials made this structure. NEP89 quenched the two films, and PET-MAD relaxed them, and then, with every mass set to 25 u, melted the middle of the stack at 5000 K, held it at 3200 K for 4.5 ps, cooled it to 1400 K in 9 ps and then to 100 K, and relaxed it. r²SCAN in our DFT code at 500 eV (PAW, Γ point, dipole correction) then relaxed it for up to 12 steps, towards 0.12 eV/Å. Atoms tagged 0 stayed where the potentials put them, and those tagged 2 moved as one body. The undoped stacks' and crystalline oxides' values were calculated beforehand in our DFT code, with the same PAW files. A threshold shift is the vacuum step of a blank, which is the same stack with a layer of HfO₂, less this stack's. The learned potential is poor for open 4f shells, so it melted Y in place of Dy, and only the DFT relaxation tells the two apart. There Dy is trivalent, with its 4f electrons held in the core, so their levels are left out of the gap.", "check_against_measurements": "This method missed its check: for six elements, differences between mean shifts were 0.32 V off, where 0.25 was allowed and predicting no change gives 0.44. That supports a large change's direction, and not its size. The other quantities are unchecked. Measured with Dy alone, in other stacks: about −0.25 V from a 1 nm cap, of which an unknown share reached the interface (Van Elshocht et al., Journal of Vacuum Science and Technology B 27, 209, 2009). No measured shift was compared for Sn.", "limits": "There is no silicon channel, gate metal or fixed charge, and the layer was put at the interface by hand. The potentials have no explicit long-range electrostatics. PET-MAD's energies favour large dipoles more than r²SCAN's do, so it probably exaggerates differences between layers. The slab's free faces can set its gap. The melt's height is fixed by an assumed volume for each oxide, which the added thickness mostly repeats.", "note": "This is one small glass. Its step scatters from glass to glass by 0.6 to 1.2 V, depending on the layer, so only the mean of many is a prediction. A state's shares are as our DFT code divides it among the atoms, and another division would give other shares.", "caution": "Some of these results are doubtful; see the notes after them.", "zero_of_the_shifts": "The blank only adds HfO₂ to HfO₂, which should shift nothing, yet its vacuum step lies 0.26 ± 0.05 V from that of the stack with no layer, for an unknown cause. So the zero of these shifts is unsure by about that much, and those from the blank were mostly more negative than the measured ones. This layer's mean shift is negative from the blank and positive from the stack with no layer, so the calculation doesn't show which way it moves a threshold.", "threshold_shift_of_all_cells_V": {"mean": -0.231, "standard_error": 0.069, "cells": 121, "mean_from_the_stack_with_no_layer": 0.03}, "r2SCAN": {"vacuum_step_hafnia_less_silica_eV": -2.884, "slab_gap_eV": 2.392, "highest_filled_state_shares": {"O": 0.95, "Si": 0.04, "Hf": 0.0, "Dy": 0.02, "Sn": 0.0}, "lowest_empty_state_shares": {"O": 0.6, "Si": 0.02, "Hf": 0.05, "Dy": 0.01, "Sn": 0.32}, "threshold_shift_V": 1.239, "largest_force_left_eV_per_angstrom": 0.059, "dopants": {"Dy": {"effective_coordination_number": 5.26, "oxygen_bond_angstrom": 2.232, "share_of_its_oxygens_on_Si": 0.63, "share_of_its_oxygens_on_Hf": 0.53}, "Sn": {"effective_coordination_number": 4.77, "oxygen_bond_angstrom": 2.019, "share_of_its_oxygens_on_Si": 0.47, "share_of_its_oxygens_on_Hf": 0.47}}, "Si_O_Si_bridges": 38, "oxygens_on_one_Si": 20, "O_O_bonds": 0}, "structure_from_the_learned_potentials": {"cell_angstrom": [10.5, 10.5, 29.0], "elements": "O Si Si O O Si Si O O Si O O Si O O O O O Si O O O O O O O O O Si O O Si O O O Si Si O O O Si O O O Si O O Si O O Si Si Si O Si O O O O Si O O Si Si Si O Si Si O O O O O O Hf O Hf Hf O O O O Hf Hf O Hf O O O O O O Hf Hf O O Hf Hf O O Hf O O Hf Hf O O O O Hf Hf O O Hf O O Hf O O O O O Hf O O Hf O Hf O Hf O O O O Hf O O O Hf O O O O Hf Dy O O O Sn O O O O Dy O Dy Dy O Sn O O O Sn O Sn O", "tags": "0111010000010110100011110101010100000000111101111010001110010101110110011122112221212211122212112211221222211112112111221212121112222212112211211111111111111111111111", "positions_angstrom": [[0.079, 10.281, 7.533], [4.295, 3.145, 13.557], [10.121, 6.78, 11.183], [6.836, 1.332, 15.954], [1.404, 2.57, 7.33], [6.627, 3.309, 8.988], [5.028, 10.358, 6.898], [2.867, 2.865, 5.22], [10.083, 4.404, 7.553], [9.795, 4.608, 5.942], [2.537, 8.238, 8.302], [7.779, 2.641, 9.84], [1.362, 2.436, 5.708], [6.814, 9.274, 10.676], [5.389, 0.762, 10.954], [9.0, 10.304, 5.374], [8.674, 7.274, 10.673], [5.268, 10.115, 8.477], [1.043, 3.939, 8.129], [8.203, 4.44, 5.591], [8.616, 9.111, 8.841], [3.674, 7.454, 16.353], [0.833, 3.638, 9.672], [0.749, 9.131, 9.906], [4.459, 1.349, 6.594], [0.239, 1.878, 12.348], [0.972, 0.906, 5.318], [5.586, 6.46, 11.48], [0.024, 10.211, 5.896], [0.767, 6.632, 10.056], [4.045, 9.175, 6.365], [4.475, 2.068, 10.685], [6.815, 3.069, 7.374], [0.403, 8.743, 5.375], [2.076, 5.134, 7.735], [9.358, 0.05, 8.586], [3.682, 5.298, 7.957], [0.218, 3.483, 5.181], [10.279, 6.094, 5.492], [7.656, 1.917, 5.255], [5.712, 6.088, 9.889], [0.079, 7.733, 12.412], [3.394, 4.433, 13.834], [2.97, 1.619, 10.487], [0.621, 7.326, 6.115], [4.194, 5.619, 9.466], [4.682, 3.005, 12.029], [5.392, 9.891, 10.122], [6.494, 7.332, 9.133], [2.228, 7.192, 5.904], [1.437, 2.208, 16.528], [4.264, 2.882, 6.066], [7.805, 0.562, 6.12], [8.265, 0.832, 7.665], [10.471, 2.331, 13.855], [5.148, 2.794, 9.425], [6.681, 4.878, 9.451], [6.435, 10.212, 6.115], [4.238, 3.925, 7.323], [1.321, 8.239, 13.26], [4.31, 6.599, 7.203], [9.843, 5.336, 11.948], [3.308, 7.849, 6.913], [9.447, 5.069, 13.553], [1.084, 7.888, 8.982], [9.898, 0.931, 9.826], [7.058, 3.302, 5.803], [7.691, 8.224, 9.797], [4.215, 8.942, 10.789], [5.545, 3.432, 5.186], [0.199, 7.421, 7.699], [0.028, 3.937, 14.033], [7.85, 4.05, 16.415], [4.427, 9.366, 13.903], [4.222, 3.748, 22.293], [0.34, 3.751, 23.768], [7.86, 0.006, 17.466], [2.981, 7.121, 18.511], [5.638, 5.503, 21.81], [3.108, 5.498, 22.005], [2.782, 0.247, 23.816], [9.568, 7.267, 20.163], [6.886, 1.997, 23.393], [5.854, 5.625, 19.703], [8.359, 5.499, 22.005], [6.887, 8.997, 23.394], [1.116, 1.834, 14.933], [1.652, 10.252, 19.495], [9.54, 6.259, 14.623], [8.031, 7.247, 23.817], [5.591, 3.751, 23.765], [5.635, 2.001, 21.808], [3.428, 3.778, 18.498], [1.637, 8.996, 23.395], [4.55, 5.525, 18.167], [9.898, 3.858, 19.989], [1.637, 5.497, 23.396], [4.224, 7.249, 22.294], [0.168, 2.742, 17.385], [4.366, 7.139, 20.206], [1.637, 1.998, 23.393], [0.341, 0.251, 23.767], [1.742, 9.744, 12.829], [9.474, 3.748, 22.293], [9.473, 7.25, 22.294], [0.34, 7.253, 23.769], [0.386, 2.002, 21.81], [2.432, 2.204, 19.183], [9.632, 0.093, 20.242], [8.785, 3.824, 18.082], [5.633, 8.87, 19.741], [3.109, 8.997, 22.005], [1.715, 5.671, 15.832], [4.897, 1.803, 16.026], [8.032, 0.247, 23.816], [4.658, 3.688, 20.148], [0.225, 6.796, 16.219], [9.873, 5.615, 17.811], [2.782, 7.245, 23.818], [3.108, 2.0, 22.004], [1.871, 0.687, 16.935], [8.358, 8.999, 22.005], [3.22, 0.349, 18.57], [2.783, 3.747, 23.819], [2.055, 5.159, 18.784], [9.472, 0.249, 22.292], [6.778, 7.328, 19.323], [6.2, 2.039, 19.671], [6.739, 10.475, 19.118], [4.222, 0.249, 22.292], [5.59, 0.252, 23.766], [0.388, 5.503, 21.811], [8.359, 1.999, 22.003], [5.59, 7.252, 23.769], [0.33, 5.767, 19.704], [0.387, 9.002, 21.809], [1.648, 7.364, 20.012], [5.153, 6.925, 14.256], [6.887, 5.497, 23.395], [5.637, 9.001, 21.81], [6.802, 9.022, 16.57], [1.138, 7.848, 17.698], [8.033, 3.747, 23.818], [0.129, 8.919, 19.492], [2.489, 10.406, 14.806], [3.732, 1.751, 14.262], [5.6, 3.254, 14.61], [2.89, 3.033, 16.598], [5.172, 8.596, 15.627], [8.128, 1.887, 18.455], [9.074, 1.714, 14.418], [4.044, 8.94, 18.483], [7.097, 4.024, 19.329], [9.614, 3.025, 10.678], [4.95, 2.128, 18.047], [0.324, 1.741, 19.588], [1.311, 0.403, 10.892], [4.548, 0.425, 20.159], [4.608, 7.891, 12.432], [2.676, 7.233, 13.107], [8.04, 4.264, 13.396], [1.08, 8.343, 14.871], [7.606, 2.966, 14.837], [4.253, 10.454, 16.326], [3.321, 6.133, 14.797], [9.482, 9.547, 17.83]]}, "structure_after_r2SCAN": {"cell_angstrom": [10.5, 10.5, 29.0], "elements": "O Si Si O O Si Si O O Si O O Si O O O O O Si O O O O O O O O O Si O O Si O O O Si Si O O O Si O O O Si O O Si O O Si Si Si O Si O O O O Si O O Si Si Si O Si Si O O O O O O Hf O Hf Hf O O O O Hf Hf O Hf O O O O O O Hf Hf O O Hf Hf O O Hf O O Hf Hf O O O O Hf Hf O O Hf O O Hf O O O O O Hf O O Hf O Hf O Hf O O O O Hf O O O Hf O O O O Hf Dy O O O Sn O O O O Dy O Dy Dy O Sn O O O Sn O Sn O", "tags": "0111010000010110100011110101010100000000111101111010001110010101110110011122112221212211122212112211221222211112112111221212121112222212112211211111111111111111111111", "positions_angstrom": [[0.079, 10.281, 7.533], [4.498, 3.044, 13.461], [10.185, 6.74, 11.118], [7.068, 1.128, 15.731], [1.404, 2.57, 7.33], [6.661, 3.24, 8.977], [5.028, 10.358, 6.898], [2.867, 2.865, 5.22], [10.083, 4.404, 7.553], [9.795, 4.608, 5.942], [2.537, 8.238, 8.302], [7.78, 2.548, 9.849], [1.362, 2.436, 5.708], [6.779, 9.132, 10.69], [5.452, 0.694, 10.95], [9.0, 10.304, 5.374], [8.728, 7.228, 10.629], [5.268, 10.115, 8.477], [1.043, 3.939, 8.129], [8.203, 4.44, 5.591], [8.596, 9.13, 8.861], [3.861, 7.291, 16.197], [0.834, 3.618, 9.669], [0.705, 9.076, 9.908], [4.459, 1.349, 6.594], [0.331, 1.792, 12.254], [0.972, 0.906, 5.318], [5.698, 6.404, 11.407], [0.024, 10.211, 5.896], [0.847, 6.588, 10.016], [4.045, 9.175, 6.365], [4.557, 2.01, 10.646], [6.815, 3.069, 7.374], [0.403, 8.743, 5.375], [2.076, 5.134, 7.735], [9.358, 0.05, 8.586], [3.682, 5.298, 7.957], [0.218, 3.483, 5.181], [10.279, 6.094, 5.492], [7.656, 1.917, 5.255], [5.78, 6.023, 9.819], [0.153, 7.666, 12.366], [3.545, 4.273, 13.801], [3.041, 1.591, 10.52], [0.621, 7.326, 6.115], [4.241, 5.586, 9.454], [4.867, 2.992, 11.932], [5.407, 9.841, 10.091], [6.566, 7.255, 9.049], [2.228, 7.192, 5.904], [1.727, 2.079, 16.345], [4.264, 2.882, 6.066], [7.805, 0.562, 6.12], [8.265, 0.832, 7.665], [10.687, 2.252, 13.766], [5.18, 2.703, 9.354], [6.739, 4.802, 9.445], [6.435, 10.212, 6.115], [4.238, 3.925, 7.323], [1.436, 8.166, 13.141], [4.31, 6.599, 7.203], [9.939, 5.284, 11.861], [3.308, 7.849, 6.913], [9.598, 4.953, 13.448], [1.095, 7.867, 8.966], [9.92, 0.92, 9.822], [7.058, 3.302, 5.803], [7.716, 8.161, 9.765], [4.201, 8.899, 10.707], [5.545, 3.432, 5.186], [0.199, 7.421, 7.699], [0.222, 3.861, 13.919], [8.095, 3.903, 16.249], [4.623, 9.269, 13.779], [4.56, 3.519, 22.063], [0.678, 3.522, 23.537], [8.16, -0.205, 17.208], [3.28, 6.901, 18.322], [5.976, 5.274, 21.58], [3.446, 5.269, 21.775], [3.12, 0.018, 23.585], [9.89, 7.046, 19.948], [7.224, 1.768, 23.163], [6.18, 5.411, 19.469], [8.697, 5.27, 21.775], [7.225, 8.768, 23.163], [1.412, 1.759, 14.747], [1.95, 10.031, 19.265], [9.629, 6.133, 14.528], [8.369, 7.018, 23.587], [5.929, 3.522, 23.535], [5.973, 1.772, 21.578], [3.75, 3.566, 18.314], [1.975, 8.767, 23.165], [4.865, 5.31, 17.943], [10.211, 3.634, 19.787], [1.975, 5.268, 23.166], [4.561, 7.02, 22.064], [0.47, 2.622, 17.203], [4.698, 6.914, 19.984], [1.974, 1.768, 23.163], [0.679, 0.022, 23.536], [1.874, 9.66, 12.7], [9.812, 3.519, 22.063], [9.811, 7.021, 22.063], [0.678, 7.024, 23.539], [0.724, 1.773, 21.58], [2.751, 1.995, 18.992], [9.938, -0.13, 19.999], [9.098, 3.625, 17.867], [5.954, 8.654, 19.505], [3.447, 8.768, 21.775], [1.818, 5.589, 15.617], [5.153, 1.615, 15.844], [8.37, 0.018, 23.586], [4.983, 3.484, 19.944], [0.369, 6.733, 16.071], [10.13, 5.432, 17.639], [3.119, 7.016, 23.588], [3.446, 1.771, 21.774], [2.102, 0.547, 16.758], [8.696, 8.77, 21.775], [3.516, 0.132, 18.356], [3.121, 3.518, 23.589], [2.363, 4.944, 18.559], [9.81, 0.02, 22.062], [7.1, 7.109, 19.098], [6.539, 1.826, 19.437], [7.044, 10.264, 18.863], [4.56, 0.02, 22.062], [5.928, 0.024, 23.536], [0.726, 5.274, 21.581], [8.697, 1.77, 21.773], [5.928, 7.022, 23.538], [0.646, 5.542, 19.482], [0.725, 8.772, 21.579], [1.97, 7.131, 19.832], [5.292, 6.807, 14.092], [7.225, 5.268, 23.165], [5.975, 8.772, 21.58], [7.024, 8.835, 16.358], [1.416, 7.649, 17.559], [8.371, 3.518, 23.588], [0.433, 8.691, 19.263], [2.706, 10.296, 14.629], [3.991, 1.597, 14.095], [5.814, 3.146, 14.499], [3.197, 2.858, 16.424], [5.365, 8.419, 15.469], [8.462, 1.662, 18.2], [9.362, 1.605, 14.455], [4.353, 8.717, 18.28], [7.417, 3.79, 19.13], [9.62, 2.98, 10.681], [5.28, 1.969, 17.843], [0.638, 1.529, 19.363], [1.36, 0.371, 10.801], [4.863, 0.196, 19.929], [4.715, 7.837, 12.295], [2.788, 7.153, 12.973], [8.258, 4.034, 13.219], [1.229, 8.268, 14.757], [7.812, 2.797, 14.698], [4.47, 10.284, 16.194], [3.452, 6.022, 14.624], [9.737, 9.246, 17.563]]}, "notes_on_the_results": {"known_limit": "Where our DFT code holds a lanthanide's 4f shell in the core, it uses pslibrary's PAW files with an added f projector. That projector was set by agreement with VASP, so a repeat in VASP isn't wholly independent. "}, "run_times": ["melt and quench of 2 cells with the learned potential PET-MAD, 64 runs (166 atoms): 2,540 to 7,335 s each on 4 vCPUs (AMD EPYC, Intel Xeon).", "r²SCAN relaxation in our DFT code, 127 runs (166 atoms): 110 to 2,167 s each on 16 vCPUs (AMD EPYC, Intel Xeon).", "HSE06 single point in our DFT code, 3 runs (166 atoms): 571 to 743 s each on 16 vCPUs (AMD EPYC)."]}